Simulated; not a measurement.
{"formula": "CrPd6Te", "space_group": "P4/mmm", "property": "electric field gradients and quadrupole couplings", "method": {"name": "r²SCAN", "program": "our DFT code", "known_error": "In our tests on 74 crystals, none a known magnet or with a U, 83 quadrupole couplings lay typically 10% from the measured ones, but small ones can be far off, and in four salts with nearly degenerate d orbitals Fe's Mössbauer splittings were mostly 1.6 to 3 times too large."}, "notes": ["The gradients are for atoms at rest. Vzz is the tensor's principal value of largest size. A coupling is the size of eQVzz/h, for the isotope's tabulated quadrupole moment Q (Stone, IAEA, INDC(NDS)-0833, 2021). A site's number counts its element's sites in the structure's order.", "Spin–orbit coupling is left out, which can move the gradients at and beside Te. In our tests it moved some heavy elements' by next to nothing, and Bi's in Bi₂Se₃ by over half.", "The gradients are those of the magnetic state, whose order, uneven filling of the orbitals or slight distortion can give a site a gradient or an asymmetry that the structure's symmetry forbids. Where it makes a site's atoms differ, the largest is given. An NQR line leaves out the hyperfine field of that order, which would split it.", "The remaining notes are on the crystal's structure and ground state.", "r²SCAN can give a metal moments that are too large, or that the real one lacks, and can choose the wrong order."], "caution": "Some of these results are doubtful; see the notes after them.", "structure": {"cell": {"a": 3.977, "c": 7.948}, "sites": [["Cr", "1a", 0, 0, 0], ["Pd", "1c", 0.5, 0.5, 0], ["Pd", "1d", 0.5, 0.5, 0.5], ["Pd", "4i", 0, 0.5, 0.2397], ["Te", "1b", 0, 0, 0.5]], "relaxed_in": "r²SCAN", "starting_structure": "a calculated one from the Alexandria database"}, "values": {"sites": {"Cr": {"Vzz_1e21_V_per_m2": -0.47, "asymmetry": 0.0, "Vzz_axis": "along c", "isotope": "53Cr", "quadrupole_coupling_size_MHz": 1.69, "highest_NQR_line_MHz": 0.847}, "Pd1": {"Vzz_1e21_V_per_m2": -3.51, "asymmetry": 0.0, "isotope": "105Pd", "quadrupole_coupling_size_MHz": 56.1, "highest_NQR_line_MHz": 16.8}, "Pd2": {"Vzz_1e21_V_per_m2": -9.44, "asymmetry": 0.0, "isotope": "105Pd", "quadrupole_coupling_size_MHz": 151, "highest_NQR_line_MHz": 45.2}, "Pd3": {"Vzz_1e21_V_per_m2": -6.05, "asymmetry": 0.12, "isotope": "105Pd", "quadrupole_coupling_size_MHz": 96.6, "highest_NQR_line_MHz": 28.9}, "Te": {"Vzz_1e21_V_per_m2": 1.72, "asymmetry": 0.0}}}, "ground_state": {"method": "r²SCAN", "program": "our DFT code", "energy_above_hull_meV_per_atom": 52, "magnetic_order": "antiferromagnetic"}, "notes_on_the_results": {"notes": ["At Cr, a coarser mesh of k-points changes the gradient by 17%.", "By Löwdin's projections, Cr's d orbitals hold 4.82 electrons, and dxy + dx²−y² − (dxz + dyz)/2 − dz² is −0.03, with z along the axis of Vzz. These counts move charge from anions to cations, so they compare only between sites with like neighbours, and to about 0.03 electron. A positive imbalance makes Vzz more positive, but uneven p orbitals, which aren't counted, often outweigh it.", "The gradient at Pd1, Pd2 and Pd3 is what is left of large parts that cancel. In our repeats of gradients over 0.3 × 10²¹ V/m² that passed our other checks, our DFT code's and VASP's sizes differed by over a quarter at 3 of 36 sites of Pd and 12 of 55 of Pt.", "At Pd1, Pd2, Pd3 and Te, a coarser mesh of k-points may change the gradient by up to a quarter, or by 0.04 × 10²¹ V/m² where it is small."]}, "run_times": {"this_property": ["Our DFT code, r²SCAN single point with electric field gradients, 2 runs (16 atoms, spin-polarised): 41 s (392 k-points) and 62 s (800 k-points) on 16 vCPUs (AMD EPYC).", "Our DFT code, r²SCAN single point (16 atoms, 392 k-points, spin-polarised): 44 s on 16 vCPUs (AMD EPYC).", "Together these used 39 vCPU-minutes."]}}